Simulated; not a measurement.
{"formula": "Li3VO4", "space_group": "Pmn2_1", "property": "Raman spectrum", "method": {"name": "harmonic modes at Γ, from force constants, Born charges and Raman tensors by perturbation theory in r²SCAN, with Placzek's formula for a powder's areas at 532 nm and 300 K, off resonance", "program": "The DFT code, with our own scripts for the modes, their symmetries and their areas", "known_error": "In our tests on 40 insulators, half of 110 measured Raman lines were met within 1.4%, and nine in ten within 7%; the line of largest area was the one that is measured strongest in 8 of 10 crystals (whose spectra we took from memory), and no efficiency was set against a measured one."}, "notes": ["Strongest means of largest area. Widths aren't calculated, and a narrow line may stand taller.", "Only a few kinds of bond are examined in naming a mode's motion, so it may also stretch others.", "Stability away from Γ wasn't calculated.", "The remaining notes are on the crystal's structure and ground state.", "In a chromate or an alkali metal's vanadate, the gap in r²SCAN can be too wide, as four were by 15 to 23% in our tests."], "values": {"lines_allowed_by_symmetry": 45, "strongest_line_cm-1": 842, "strongest_line_percent_of_area": 43, "strongest_line_efficiency_1e-9_per_cm_per_sr": 150, "total_efficiency_1e-9_per_cm_per_sr": 340, "lines": [{"frequency_cm-1": 145, "symmetry": "A2", "area_percent_of_strongest": "<1", "kinetic_energy_and_motion": "O 49%, V 43%; shifts VO₄ groups"}, {"frequency_cm-1": 162, "symmetry": "A1", "area_percent_of_strongest": "<1", "kinetic_energy_and_motion": "V 50%, O 44%; shifts VO₄ groups"}, {"frequency_cm-1": 172, "symmetry": "B2", "area_percent_of_strongest": "<1", "kinetic_energy_and_motion": "V 55%, O 42%; shifts VO₄ groups"}, {"frequency_cm-1": 188, "symmetry": "A2", "area_percent_of_strongest": 2, "kinetic_energy_and_motion": "O 76%, Li 24%; turns VO₄ groups"}, {"frequency_cm-1": 223, "symmetry": "A1", "area_percent_of_strongest": 2, "kinetic_energy_and_motion": "O 75%, Li 20%; turns VO₄ groups"}, {"frequency_cm-1": 242, "symmetry": "B1", "area_percent_of_strongest": 2, "kinetic_energy_and_motion": "O 85%, Li 15%; turns VO₄ groups"}, {"frequency_cm-1": 246, "symmetry": "B2", "area_percent_of_strongest": 2, "kinetic_energy_and_motion": "O 89%; turns VO₄ groups"}, {"frequency_cm-1": 252, "symmetry": "A2", "area_percent_of_strongest": "<1", "kinetic_energy_and_motion": "O 80%; turns VO₄ groups"}, {"frequency_cm-1": 298, "symmetry": "B1", "area_percent_of_strongest": 2, "kinetic_energy_and_motion": "O 82%; turns VO₄ groups"}, {"frequency_cm-1": 302, "symmetry": "A2", "area_percent_of_strongest": 5, "kinetic_energy_and_motion": "Li 52%, O 48%"}, {"frequency_cm-1": 323, "symmetry": "B2", "area_percent_of_strongest": 9, "kinetic_energy_and_motion": "Li 64%, O 36%"}, {"frequency_cm-1": 328, "symmetry": "B1", "area_percent_of_strongest": "<1", "kinetic_energy_and_motion": "O 64%, Li 25%"}, {"frequency_cm-1": 345, "symmetry": "A1", "area_percent_of_strongest": 12, "kinetic_energy_and_motion": "O 71%, Li 28%"}, {"frequency_cm-1": 359, "symmetry": "B2", "area_percent_of_strongest": "<1", "kinetic_energy_and_motion": "Li 48%, O 31%, V 22%"}, {"frequency_cm-1": 361, "symmetry": "A1", "area_percent_of_strongest": "<1", "kinetic_energy_and_motion": "Li 65%, V 21%"}, {"frequency_cm-1": 369, "symmetry": "A2", "area_percent_of_strongest": 10, "kinetic_energy_and_motion": "Li 56%, O 40%"}, {"frequency_cm-1": 376, "symmetry": "B1", "area_percent_of_strongest": 13, "kinetic_energy_and_motion": "O 50%, Li 41%"}, {"frequency_cm-1": 379, "symmetry": "A1", "area_percent_of_strongest": 2, "kinetic_energy_and_motion": "Li 76%, O 21%"}, {"frequency_cm-1": 396, "symmetry": "A1", "area_percent_of_strongest": 1, "kinetic_energy_and_motion": "O 58%, Li 34%; bends VO₄ groups"}, {"frequency_cm-1": 397, "symmetry": "B2", "area_percent_of_strongest": "<1", "kinetic_energy_and_motion": "O 58%, Li 34%; bends VO₄ groups"}, {"frequency_cm-1": 406, "symmetry": "B1", "area_percent_of_strongest": 2, "kinetic_energy_and_motion": "Li 81%, O 17%"}, {"frequency_cm-1": 410, "symmetry": "A2", "area_percent_of_strongest": "<1", "kinetic_energy_and_motion": "Li 64%, O 35%"}, {"frequency_cm-1": 413, "symmetry": "B2", "area_percent_of_strongest": 13, "kinetic_energy_and_motion": "O 62%, Li 38%; bends VO₄ groups"}, {"frequency_cm-1": 419, "symmetry": "A1", "area_percent_of_strongest": 2, "kinetic_energy_and_motion": "Li 55%, O 43%"}, {"frequency_cm-1": 430, "symmetry": "B2", "area_percent_of_strongest": "<1", "kinetic_energy_and_motion": "Li 60%, O 37%"}, {"frequency_cm-1": 433, "symmetry": "B1", "area_percent_of_strongest": "<1", "kinetic_energy_and_motion": "Li 90%"}, {"frequency_cm-1": 433, "symmetry": "A1", "area_percent_of_strongest": 2, "kinetic_energy_and_motion": "O 62%, Li 35%; bends VO₄ groups"}, {"frequency_cm-1": 451, "symmetry": "A2", "area_percent_of_strongest": "<1", "kinetic_energy_and_motion": "Li 69%, O 29%"}, {"frequency_cm-1": 453, "symmetry": "B1", "area_percent_of_strongest": "<1", "kinetic_energy_and_motion": "Li 56%, O 43%"}, {"frequency_cm-1": 455, "symmetry": "A2", "area_percent_of_strongest": 3, "kinetic_energy_and_motion": "Li 67%, O 33%"}, {"frequency_cm-1": 456, "symmetry": "A1", "area_percent_of_strongest": "<1", "kinetic_energy_and_motion": "Li 84%, O 16%"}, {"frequency_cm-1": 464, "symmetry": "B2", "area_percent_of_strongest": "<1", "kinetic_energy_and_motion": "Li 77%, O 22%"}, {"frequency_cm-1": 469, "symmetry": "B2", "area_percent_of_strongest": "<1", "kinetic_energy_and_motion": "Li 72%, O 24%"}, {"frequency_cm-1": 471, "symmetry": "A2", "area_percent_of_strongest": "<1", "kinetic_energy_and_motion": "Li 54%, O 45%"}, {"frequency_cm-1": 478, "symmetry": "B1", "area_percent_of_strongest": 8, "kinetic_energy_and_motion": "Li 61%, O 39%"}, {"frequency_cm-1": 482, "symmetry": "A1", "area_percent_of_strongest": 3, "kinetic_energy_and_motion": "Li 79%, O 18%"}, {"frequency_cm-1": 513, "symmetry": "B2", "area_percent_of_strongest": "<1", "kinetic_energy_and_motion": "Li 73%, O 20%"}, {"frequency_cm-1": 796, "symmetry": "B1", "area_percent_of_strongest": 2, "kinetic_energy_and_motion": "O 64%, V 36%; stretches V–O antisymmetrically"}, {"frequency_cm-1": 801, "symmetry": "A1", "area_percent_of_strongest": 9, "kinetic_energy_and_motion": "O 67%, V 31%; stretches V–O antisymmetrically"}, {"frequency_cm-1": 809, "symmetry": "A1", "area_percent_of_strongest": 7, "kinetic_energy_and_motion": "O 64%, V 35%; stretches V–O antisymmetrically"}, {"frequency_cm-1": 825, "symmetry": "B2", "area_percent_of_strongest": "<1", "kinetic_energy_and_motion": "O 70%, V 29%; stretches V–O antisymmetrically"}, {"frequency_cm-1": 842, "symmetry": "B2", "area_percent_of_strongest": 8, "kinetic_energy_and_motion": "O 71%, V 28%; stretches V–O antisymmetrically"}, {"frequency_cm-1": 842, "symmetry": "A1", "area_percent_of_strongest": 100, "kinetic_energy_and_motion": "O 98%; stretches V–O symmetrically"}, {"frequency_cm-1": 850, "symmetry": "A2", "area_percent_of_strongest": 5, "kinetic_energy_and_motion": "O 64%, V 35%; stretches V–O antisymmetrically"}, {"frequency_cm-1": 852, "symmetry": "B2", "area_percent_of_strongest": "<1", "kinetic_energy_and_motion": "O 89%; stretches V–O"}], "optical_modes_by_where_symmetry_allows_them": {"Raman": "10A2", "Raman and infrared": "13A1 + 9B1 + 13B2"}, "mean_electronic_permittivity": 3.06}, "structure": {"cell": {"a": 6.286, "b": 5.413, "c": 4.923}, "sites": [["Li", "2a", 0, 0.1675, 0], ["Li", "4b", 0.2475, 0.3322, 0.4996], ["V", "2a", 0, 0.8303, 0.4907], ["O", "2a", 0, 0.1313, 0.5988], ["O", "2a", 0, 0.8274, 0.1436], ["O", "4b", 0.2247, 0.6802, 0.6005]], "relaxed_in": "r²SCAN", "starting_structure": "a measured one from the Crystallography Open Database"}, "ground_state": {"method": "r²SCAN", "program": "dft", "energy_above_hull_meV_per_atom": 0, "magnetic_order": "none"}, "notes_on_the_results": {"notes": ["In the vibration at 842 cm⁻¹, with the largest move of an atom taken as 0.1 Å, the first-order changes of length include +0.07 to +0.11 Å for V–O (1.71 to 1.72 Å long) and −0.04 to −0.03 Å for Li–O (1.94 to 1.98 Å long).", "For the three strongest lines, the sites with at least 15% of the kinetic energy are: O3 (63%), O1 (20%) and O2 (16%) in the A1 line at 842 cm⁻¹; Li2 (41%), O3 (29%) and O2 (19%) in the B1 line at 376 cm⁻¹; Li1 (29%), O3 (22%), O1 (21%) and O2 (19%) in the B2 line at 413 cm⁻¹. An element's sites are numbered in the structure's order.", "Polar modes are given at their transverse frequencies, with only the Raman area that is scattered within about 15 cm⁻¹ of those. Their longitudinal and oblique waves scatter at other frequencies, up to 940 cm⁻¹, and are left out of the lines, the total and the shares."]}, "run_times": {"this_property": ["r²SCAN DFPT Γ-point phonons, permittivity and Born charges with their ground state (16 atoms, 72 k-points, further k-points of its own for the field's response): 19 s on 16 vCPUs (AMD EPYC).", "r²SCAN DFPT Raman tensors and χ⁽²⁾ with their ground state (16 atoms, 36 k-points, 48-point k-mesh for the density and further k-points of its own for the field's response): 23 s on 16 vCPUs (AMD EPYC).", "Together these used 11 vCPU-minutes."]}}